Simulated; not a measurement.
{"property": "formation energy and charge levels of a defect in a 2D semiconductor or insulator", "host": "monolayer GeSe (puckered)", "formula": "GeSe", "defect": "an adatom of K", "symbol": "K_ad", "series": ["Adatoms on monolayer GeSe, with what is put in changing", "Monolayers with K as an adatom, with the host changing"], "method": "Plane-wave PAW DFT in our DFT code, on a free-standing monolayer that repeats only in its plane, with no symmetry and no vibrations. r²SCAN+rVV10 made 84 rough relaxations in a cell of 48 sites at one k-point, from different sites, remade bonds, random moves and net spins, and from the lowest neutral shapes among 120 relaxations in a learned potential. The search had no starts from the learned potential PET-MAD. In 3,051 other cases its starts gave a neutral form over 0.1 eV (4% of a typical gap) below the other first starts' in 1.0%, and such a form of another defect in 2.4%. That test covered only neutral states. r²SCAN+rVV10 relaxed the lowest few at each charge in the main cell of 100 sites at Γ, and HSE06, which has no dispersion here, relaxed the lowest few of those, and each charge's shape at the next. r²SCAN+rVV10 also tried HSE06's lowest. rev-vdW-DF2 relaxed only r²SCAN+rVV10's lowest, or failing that HSE06's. Each of these three functionals has its own lattice, which is held. Forces were brought under 0.025 eV/Å. The charges from −2 to +2 were tried. The screened hybrid is a single point on HSE06's structure. It is r²SCAN with a share of exact exchange that follows the sheet's calculated screening, from 8% at short range to 100% at long range. Spin–orbit coupling is only in the values that name it, which are single points with any moment along the normal. Each listed charge's lowest state in the main cell was tested by our DFT code's search for lower electronic states. A charged cell is corrected to a lone defect by our own form of the dielectric-slab correction (after Komsa and others, Phys. Rev. X 4, 031044), with r²SCAN+rVV10's static polarisabilities and the far atoms' potentials.", "lab_check_and_known_error": "This kind missed its lab check for levels, sites and ionisation energies, and passed it for the type of doping. The levels were measured by tunnelling in Mo and W dichalcogenides on substrates, while these sheets are free, and are themselves uncertain by 0.1 to 0.35 eV. With spin–orbit shifts added, HSE06's one-electron levels missed 21 measured depths by 0.30 eV on average (14% of the gap, against a mark of 10%), mostly by being shallower, and ordered 87% of clearly different pairs rightly. Its charge transition levels missed 12 by 0.29 eV (15%), the screened hybrid's by 0.27 (14%), and both ordered only 55% rightly. HSE06 had the measured type of doping in 24 of 26 cases, and the site, shape or spin in 10 of 14, some of them measured on thicker crystals, and two hosts' ionisation energies missed by 3% on average. Before doubtful measurements were set aside those were 25 of 29, 10 of 15 and, for three hosts, 6%. No formation energy was checked against a measurement. In r²SCAN+rVV10, and mostly in Mo and W dichalcogenides, a cell about twice as large moved formation energies and levels by 0.02 eV on average (under 1% of the mean energy or gap), though a shallow carrier's can move by 0.2. In that functional VASP repeated 49 formation energies to 0.02 eV on average (0.7% of their mean size), and 99 levels to under 0.01 eV (0.3% of the gap). In 59 cases from across this kind, a search with three times the starts found an HSE06 state that was over 0.1 eV lower (4% of a typical gap) at 10 of 195 charges, by up to 0.85 eV, though at none in a Mo or W dichalcogenide.", "definitions": "A defect counts as named while its guests stay near their sites and no other atom leaves its own by most of a bond. Other defects of the same atoms, such as swaps, weren't searched in full. Charge transition levels are thermodynamic, between the lowest shapes and spins found at each charge, and include the weakly screened energy of charging a sheet in vacuum. Of the band gaps, only the screened hybrid's and G₀W₀'s have that energy too, so a level just beyond another method's edge (a negative depth) can be inside a free sheet's gap. The screened hybrid's depths can be a few tenths of an eV too large, as its gap is mostly wider than G₀W₀'s and lacks spin–orbit coupling. A substrate or a dielectric would narrow the gap, and make donors and acceptors shallower. A carrier spreads over the cell if its mean weight on the outer half of the atoms is over 60% of that on all. A charge that is only such a carrier isn't counted, and a method that doesn't hold a charge has no value for its levels. A defect that is positive at mid-gap acts as a donor, and one that is negative as an acceptor, while a neutral one may still be a deep trap. There two charges are given where a level lies within 0.1 eV, and a neutral defect's spread carrier counts as given up. The screening length is 2π times the in-plane polarisability. One-electron levels are Kohn–Sham eigenvalues above that method's valence band, aligned by the far atoms with no charge correction. They're among the ten bands on either side of the last filled one, less those that spread over the cell. Without spin or spin–orbit coupling each holds two electrons. HSE06's solid reservoirs have r²SCAN+rVV10's cells, which are scaled to its own minimum unless they hold layers, chains or molecules. In a limit that is rich in one of the host's elements, the monolayer sets the other's, and no further compound is considered. A method in which the monolayer is unstable against its elements has no such limits. Heights count from the bent sheet, and nearest atoms are in Å from the defect's middle, with z along the normal. Moments are Hirshfeld's. A small v is a vacancy.", "notes": ["K_ad(0) is counted, in r²SCAN+rVV10 and the runs that start from it, with another shape. There: One K lies 2.45 Å beyond the sheet's outer plane of atoms, in a hollow, with 2 Se at 3.29 Å and 2 Ge at 3.32 and 3.56 Å.", "At the charge +2 a relaxation of the main cell gave no result in r²SCAN+rVV10, so a state or a level may be missing.", "At the charge -2, r²SCAN+rVV10 didn't hold a further electron at the defect."], "host_values": {"lattice_constants_Å": {"HSE06": [3.798, 4.605], "r²SCAN+rVV10": [3.765, 4.633], "rev-vdW-DF2": [3.96, 4.285]}, "bonds_in_HSE06_Å": {"Ge–Se": [2.52, 2.57]}, "band_gap_eV": {"HSE06": 1.91, "screened hybrid": 2.65, "r²SCAN+rVV10": 1.61, "rev-vdW-DF2": 1.19, "r²SCAN+rVV10 with spin–orbit coupling": 1.57, "G₀W₀ from r²SCAN, on HSE06's structure": 2.65}, "valence_band_from_the_vacuum_eV": {"HSE06": -5.12, "screened hybrid": -5.51, "r²SCAN+rVV10": -4.99, "rev-vdW-DF2": -4.71, "r²SCAN+rVV10 with spin–orbit coupling": -4.97}, "static_screening_length_in_r²SCAN+rVV10_Å": 46.0, "carriers_trapped_by_the_perfect_sheet": {"about": "In the same cells and methods, the sheet with no defect was searched for a pair of holes or of electrons that traps itself, from joined atoms and broken bonds, and in HSE06 for a single carrier, from a few distortions. A positive depth means that they are lower trapped than in the band, and a negative one that the state is metastable. No barrier to trapping was calculated, and none of this was checked against a measurement.", "states": [{"carriers": "an electron", "structure_in_HSE06": "No bond is made or broken. The largest moment is 0.23 μB, on Ge.", "transition": "(0/-1)", "below_the_conduction_band_eV": {"HSE06": -0.34, "screened hybrid": 0.04}}, {"carriers": "two electrons", "structure_in_HSE06": "Of the host's atoms, these have drawn together: Ge–Ge from 3.94 to 2.61 Å, Ge–Se from 3.45 to 2.61 Å and Ge–Se from 3.45 to 2.74 Å. Of the host's atoms, these have drawn apart: Ge–Se from 2.57 to 3.12 Å, Ge–Se from 2.57 to 3.16 Å and Ge–Se from 2.57 to 3.47 Å. The sheet bends by 0.3 Å across the cell.", "transition": "(0/-2)", "below_the_conduction_band_eV": {"HSE06": -0.17, "screened hybrid": 0.22, "r²SCAN+rVV10": -0.33}}]}, "formation_energy_eV_per_formula_unit": {"HSE06": -0.36, "r²SCAN+rVV10": -0.17, "rev-vdW-DF2": -0.29}}, "formation_energy_when_neutral_eV": {"caution": "Some of these results are doubtful; see the notes after them.", "from bcc K": {"HSE06": -0.19, "r²SCAN+rVV10": -0.47, "rev-vdW-DF2": -0.33}, "notes_on_the_results": {"caution": ["At the charge 0, r²SCAN+rVV10 has another shape or spin than HSE06, and rev-vdW-DF2 starts from that."]}}, "energy_released_as_the_free_neutral_atom_joins_the_sheet_eV": {"HSE06": 1.03, "r²SCAN+rVV10": 1.39, "rev-vdW-DF2": 1.16}, "charge_with_the_Fermi_level_at_mid_gap": {"HSE06": "+1", "screened hybrid": "+1", "r²SCAN+rVV10": "+1", "rev-vdW-DF2": "+1"}, "charges_stable_within_the_gap": {"HSE06": [1, -1], "screened hybrid": [1, -1]}, "charge_transition_levels": [{"transition": "(+1/0)", "from_the_vacuum_eV": {"HSE06": -3.62, "screened hybrid": -3.69, "r²SCAN+rVV10": -3.77, "rev-vdW-DF2": -3.88, "r²SCAN+rVV10 with spin–orbit coupling": -3.77}, "above_the_valence_band_eV": {"HSE06": 1.49, "screened hybrid": 1.83, "r²SCAN+rVV10": 1.22, "rev-vdW-DF2": 0.83, "r²SCAN+rVV10 with spin–orbit coupling": 1.2}, "below_the_conduction_band_eV": {"HSE06": 0.41, "screened hybrid": 0.83, "r²SCAN+rVV10": 0.39, "rev-vdW-DF2": 0.36, "r²SCAN+rVV10 with spin–orbit coupling": 0.37}, "notes_on_the_results": {"caution": ["At the charge 0, r²SCAN+rVV10 has another shape or spin than HSE06, and rev-vdW-DF2 starts from that. In HSE06 the charge 0 is never the lowest (negative U)."]}}, {"transition": "(0/-1)", "from_the_vacuum_eV": {"HSE06": -3.78, "screened hybrid": -3.77, "r²SCAN+rVV10": -3.68, "rev-vdW-DF2": -3.57, "r²SCAN+rVV10 with spin–orbit coupling": -3.68}, "above_the_valence_band_eV": {"HSE06": 1.33, "screened hybrid": 1.74, "r²SCAN+rVV10": 1.31, "rev-vdW-DF2": 1.15, "r²SCAN+rVV10 with spin–orbit coupling": 1.29}, "below_the_conduction_band_eV": {"HSE06": 0.58, "screened hybrid": 0.91, "r²SCAN+rVV10": 0.3, "rev-vdW-DF2": 0.04, "r²SCAN+rVV10 with spin–orbit coupling": 0.28}, "notes_on_the_results": {"caution": ["At the charge 0, r²SCAN+rVV10 has another shape or spin than HSE06, and rev-vdW-DF2 starts from that. In HSE06 the charge 0 is never the lowest (negative U)."]}}, {"transition": "(+1/-1)", "from_the_vacuum_eV": {"HSE06": -3.7, "screened hybrid": -3.73, "r²SCAN+rVV10": -3.73, "rev-vdW-DF2": -3.72, "r²SCAN+rVV10 with spin–orbit coupling": -3.73}, "above_the_valence_band_eV": {"HSE06": 1.41, "screened hybrid": 1.78, "r²SCAN+rVV10": 1.26, "rev-vdW-DF2": 0.99, "r²SCAN+rVV10 with spin–orbit coupling": 1.24}, "below_the_conduction_band_eV": {"HSE06": 0.49, "screened hybrid": 0.87, "r²SCAN+rVV10": 0.34, "rev-vdW-DF2": 0.2, "r²SCAN+rVV10 with spin–orbit coupling": 0.32}}], "agreement_of_the_methods": "HSE06, r²SCAN+rVV10 and rev-vdW-DF2 agree on the sign of the formation energy from the elements, and span 0.28 eV, or 60% of the largest. HSE06, screened hybrid, r²SCAN+rVV10 and rev-vdW-DF2 agree on its charge at mid-gap. From the vacuum, the 4 functionals' (+1/0) levels span 0.26 eV, or 14% of HSE06's gap. From the vacuum, the 4 functionals' (0/-1) levels span 0.21 eV, or 11% of HSE06's gap. From the vacuum, the 4 functionals' (+1/-1) levels span 0.03 eV, or 2% of HSE06's gap.", "states": [{"charge": 1, "method": "HSE06", "net_spin_μB": 0, "structure": "One K lies 2.49 Å beyond the sheet's outer plane of atoms, in a hollow, with 2 Se at 3.33 Å and 2 Ge at 3.38 and 3.74 Å.", "Bader_charges_e": ["K +0.89"], "one_electron_levels_in_the_gap_eV": {"HSE06": [], "r²SCAN+rVV10 with spin–orbit coupling": []}, "charge_correction_eV": 0.81, "nearest_atoms": ["K 0.00 0.00 3.87", "Se -1.89 0.91 1.29", "Se 1.89 0.91 1.29", "Ge 0.00 -2.26 1.36", "Ge 0.00 2.70 1.28"], "next_states_found": [{"higher_by_eV": {"HSE06": 0.04}, "net_spin_μB": 0, "structure": "One K lies 2.55 Å beyond the sheet's outer plane of atoms, with 1 Se at 3.24 Å and 2 Ge at 3.44 Å."}]}, {"charge": 0, "method": "HSE06", "net_spin_μB": 1, "structure": "One K lies 2.23 Å beyond the sheet's outer plane of atoms, in a hollow, with 2 Ge at 3.27 and 3.33 Å and 2 Se at 3.31 and 3.42 Å. Of the host's atoms, these have drawn apart: Ge–Se from 2.57 to 3.46 Å. The sheet bends by 0.2 Å across the cell.", "largest_moments_μB": ["Ge 0.37", "Ge 0.15", "Se 0.08", "Se 0.06"], "Bader_charges_e": ["K +0.86"], "one_electron_levels_in_the_gap_eV": {"HSE06": ["0.67: up, filled, 63% on Ge, 34% on Se", "1.55: down, empty, 66% on Ge, 31% on Se"], "r²SCAN+rVV10 with spin–orbit coupling": ["1.41: filled"]}, "nearest_atoms": ["K 0.00 0.00 3.71", "Ge 2.17 -0.93 1.46", "Se 0.16 2.36 1.39", "Ge -2.49 -0.51 1.57", "Se 0.29 -2.56 1.46"], "next_states_found": [{"higher_by_eV": {"HSE06": 0.05}, "net_spin_μB": 1, "structure": "One K lies 2.52 Å beyond the sheet's outer plane of atoms, in a hollow, with 2 Se at 3.33 Å and 2 Ge at 3.34 and 3.61 Å."}, {"higher_by_eV": {"HSE06": 0.06}, "net_spin_μB": 1, "structure": "One K lies 2.59 Å beyond the sheet's outer plane of atoms, with 1 Se at 3.21 Å and 2 Ge at 3.47 Å."}]}, {"charge": -1, "method": "HSE06", "net_spin_μB": 0, "structure": "One K lies 2.07 Å beyond the sheet's outer plane of atoms, in a hollow, with 2 Ge at 3.22 and 3.24 Å and 2 Se at 3.32 and 3.38 Å. Of the host's atoms, these have drawn together: Ge–Ge from 3.80 to 2.52 Å. Of the host's atoms, these have drawn apart: Ge–Se from 2.57 to 3.32 Å and Ge–Se from 2.57 to 3.78 Å. The sheet bends by 0.4 Å across the cell.", "Bader_charges_e": ["K +0.83"], "one_electron_levels_in_the_gap_eV": {"HSE06": ["0.53: filled, 68% on Ge, 28% on Se"], "r²SCAN+rVV10 with spin–orbit coupling": ["0.61 (×2): filled"]}, "charge_correction_eV": 0.4, "nearest_atoms": ["K 0.00 0.00 3.70", "Ge 2.22 -0.95 1.57", "Ge -2.67 -0.36 1.91", "Se 0.17 2.52 1.54", "Se 0.36 -2.60 1.57"]}], "lowest_neutral_shapes_of_the_search": [{"method": "r²SCAN+rVV10, roughly, in the small cell", "above_the_lowest_eV": 0.0, "net_spin_μB": 1, "structure": "One K lies 2.48 Å beyond the sheet's outer plane of atoms, in a hollow, with 2 Se at 3.29 Å and 2 Ge at 3.31 and 3.56 Å."}, {"method": "r²SCAN+rVV10, roughly, in the small cell", "above_the_lowest_eV": 0.04, "net_spin_μB": 1, "structure": "One K lies 2.56 Å beyond the sheet's outer plane of atoms, with 1 Se at 3.17 Å and 2 Ge at 3.41 Å."}, {"method": "r²SCAN+rVV10, roughly, in the small cell", "above_the_lowest_eV": 0.06, "net_spin_μB": 1, "structure": "One K lies 2.23 Å beyond the sheet's outer plane of atoms, in a hollow, with 2 Ge at 3.25 and 3.30 Å and 2 Se at 3.28 and 3.39 Å. Of the host's atoms, these have drawn apart: Ge–Se from 2.56 to 3.27 Å."}], "run_times": ["r²SCAN+rVV10 single point in our DFT code (48 atoms): 20 s on 4 vCPUs (AMD EPYC).", "r²SCAN+rVV10 rough relaxations of the search, up to eight in turn, in our DFT code, 16 runs (49 atoms): 72 to 5,293 s each on 4 vCPUs (AMD EPYC 9755).", "relaxations with a learned potential, and not DFT (49 atoms): 2 s on one shared H100.", "r²SCAN+rVV10 single point in our DFT code, 5 runs (100 to 101 atoms): 39 to 180 s each on 16 vCPUs (AMD EPYC, AMD EPYC 9755, Intel Xeon 6975P-C).", "r²SCAN+rVV10 relaxation in our DFT code, 9 runs (101 atoms): 96 to 650 s each on 16 vCPUs (AMD EPYC 9755, Intel Xeon 6975P-C).", "HSE06 single point in our DFT code (100 atoms): 10 s on one H200.", "HSE06 relaxation in our DFT code, 10 runs (101 atoms): 12 to 27 s each on one H100.", "HSE06 search for a lower electronic state in our DFT code, 5 runs (101 atoms): 33 to 43 s each on one H100.", "r²SCAN+rVV10 search for a lower electronic state in our DFT code, 5 runs (101 atoms): 264 to 450 s each on 16 vCPUs (AMD EPYC 9755, Intel Xeon 6975P-C).", "screened hybrid single point in our DFT code (100 atoms): 30 s on one H200.", "screened hybrid single point with a search for a lower electronic state in our DFT code, 3 runs (101 atoms): 50 to 96 s each on one H100.", "rev-vdW-DF2 single point in our DFT code (100 atoms): 35 s on 16 vCPUs (AMD EPYC).", "rev-vdW-DF2 relaxation with a search for a lower electronic state in our DFT code, 3 runs (101 atoms): 118 to 361 s each on 16 vCPUs (AMD EPYC 9755, Intel Xeon 6975P-C).", "r²SCAN+rVV10 spin–orbit single point in our DFT code (100 atoms): 13 s on one H200.", "r²SCAN+rVV10 spin–orbit single point with a search for a lower electronic state in our DFT code, 3 runs (101 atoms): 13 to 33 s each on one H100."]}